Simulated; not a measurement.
{"material": "amorphous Hf₇₃Sr₁₅Si₁₂ oxide", "family": "amorphous high-κ oxides", "design": {"base": "Hf", "second": "Sr", "second_percent": 15, "third": "Si", "third_percent": 12, "fourth": null, "fourth_percent": 0, "nitrogen": 0}, "nominal_atomic_percent": {"Hf": 25.61, "O": 64.91, "Si": 4.21, "Sr": 5.26}, "method": "One cell of this glass, which learned potentials quenched from the melt and DFT then relaxed. One cell's values scatter about the glass's. Springs kept the hot anions from pairing. So fast a quench leaves more disorder than a real glass has, and the composition may really crystallise or unmix. VASP then calculated the cells in r²SCAN+rVV10 at one k-point, without spin. A cell counts as relaxed if no force is over 0.15 eV/Å. A learned potential proposes how the ions follow a strain or a field, and directions in which it slides are pinned. That can leave one cell's modulus a fifth too high. The moduli are Voigt's averages, an upper bound. Neighbours are counted within 1.32 times the cation's usual distance to its three nearest anions, and their means are over the cations. The mean bond length averages each kind of bond's median. The formation energy is from the elements' crystals and molecules, whose runs had their own cutoff and k-meshes, with no correction. The electrons' responses are plain r²SCAN's. The spectrum is of independent electrons on a finer mesh, with the empty bands raised by HSE06's shift. Tauc's line is fitted where α is 30,000 to 200,000 per cm, and no gap is given where it ends well below the cells' lowest transitions. The index is at 633 nm, from ε∞ in a finite field, with that spectrum's dispersion.", "check_against_measurements": {"summary": "Against measurements on dense films and bulk glasses of oxides and oxynitrides, this method's mean error, and its root-mean-square error in a change, were: density 1% low and 5% (45 cases); Young's modulus 18% low and 21% (29 cases); index 1% high and 3% (34 cases); dielectric constant κ 3% low and 37% (76 cases); Tauc gap 13% low and 23% (31 cases, and 1 with no value). Over amorphous materials of all sorts, they were 1% high and 2% for 50 bond lengths, and 1% high and 13% for 53 coordination numbers. No formation energy or thermal conductivity was compared.", "properties": {"density": {"bar": "met", "least_change_taken_as_resolved": "12%"}, "Young's modulus": {"bar": "missed, with an error in a change of 21% (23% among films), against a bar of 11% and 64% for predicting no change", "least_change_taken_as_resolved": "26%"}, "refractive index": {"bar": "missed, with an error in a change of 4.1% among films, against a bar of 3.5% and 19% for predicting no change", "least_change_taken_as_resolved": "7%"}, "dielectric constant κ": {"bar": "missed, with an error in a change of 37% (45% among films), against a bar of 15% and 90% for predicting no change", "least_change_taken_as_resolved": "57%"}, "Tauc gap": {"bar": "missed, with an error in a change of 23%, against a bar of 9% and 39% for predicting no change", "least_change_taken_as_resolved": "26%"}, "mean bond length": {"bar": "missed, with an error in a change of 2.7% among films, against a bar of 2% and 22% for predicting no change", "least_change_taken_as_resolved": "4%"}, "mean coordination number": {"bar": "missed, with an error in a change of 13% (15% among films), against a bar of 10% and 69% for predicting no change", "least_change_taken_as_resolved": "17%"}}}, "atoms_in_the_cell": {"Hf": 25, "O": 64, "Si": 4, "Sr": 6}, "density_g_per_cm3": 7.869, "youngs_modulus_gpa": 131.665, "mean_coordination": 6.314, "mean_bond_length_angstrom": 2.188, "formation_energy_ev_per_atom": -3.601, "static_dielectric_constant": 15.319, "refractive_index": 1.971, "tauc_gap_ev": 5.603, "bulk_modulus_gpa": 109.89, "shear_modulus_gpa": 50.628, "electronic_dielectric_constant": 3.782, "hse06_gap_between_levels_at_gamma_ev": 5.431, "failures": [], "structure_from_the_learned_potential": {"cubic_cell_side_angstrom": 10.933, "positions_angstrom": {"Hf": [[10.385, 7.855, 3.16], [1.66, 8.414, 5.167], [2.846, 10.373, 3.271], [9.626, 7.174, 7.127], [3.177, 6.144, 3.072], [3.021, 4.087, 0.317], [5.715, 1.238, 5.137], [3.7, 2.85, 3.281], [6.526, 7.781, 7.092], [4.689, 4.706, 6.217], [1.308, 1.187, 5.707], [7.897, 5.401, 4.678], [4.578, 1.833, 8.597], [9.487, 10.439, 6.12], [2.579, 0.696, 0.075], [6.113, 5.446, 1.283], [0.776, 6.296, 0.194], [8.318, 6.152, 9.955], [2.118, 6.638, 8.249], [10.505, 3.263, 0.142], [8.069, 9.672, 9.276], [7.854, 2.873, 2.797], [5.447, 8.033, 4.105], [10.636, 0.853, 9.044], [1.973, 3.438, 7.925]], "O": [[7.059, 7.211, 5.06], [4.14, 0.192, 9.821], [8.658, 3.403, 4.521], [10.094, 5.204, 10.454], [7.915, 6.093, 0.929], [6.244, 6.75, 10.192], [2.316, 10.302, 5.448], [7.153, 10.056, 10.901], [8.837, 0.315, 8.036], [9.367, 6.247, 3.499], [9.553, 5.558, 5.96], [1.157, 7.993, 9.958], [2.558, 5.192, 6.933], [3.774, 10.58, 1.511], [3.377, 8.359, 3.733], [4.745, 4.886, 10.393], [5.164, 6.994, 2.201], [10.696, 7.559, 1.291], [8.907, 2.07, 10.226], [9.1, 9.457, 3.491], [2.417, 8.055, 6.934], [4.498, 0.115, 4.243], [1.989, 5.04, 9.615], [7.029, 3.291, 0.818], [2.866, 2.55, 9.809], [9.06, 7.911, 9.362], [2.646, 1.559, 7.359], [0.102, 2.857, 8.816], [1.492, 10.595, 9.375], [6.465, 9.489, 3.075], [1.095, 4.249, 1.031], [7.577, 0.098, 5.016], [2.556, 6.276, 1.148], [4.286, 4.467, 2.034], [10.133, 10.092, 10.209], [4.489, 6.126, 4.704], [0.82, 3.081, 6.213], [0.583, 1.515, 0.114], [1.37, 10.035, 0.866], [0.176, 6.412, 8.083], [3.33, 2.237, 1.31], [4.231, 3.639, 7.899], [6.27, 2.013, 9.666], [5.877, 2.199, 3.24], [10.43, 0.739, 4.827], [8.331, 8.878, 6.956], [9.701, 2.932, 1.933], [8.024, 0.736, 2.526], [0.192, 0.191, 7.171], [5.17, 8.73, 5.95], [1.218, 6.798, 3.901], [6.938, 4.74, 3.008], [6.221, 9.039, 8.582], [10.597, 8.566, 5.758], [5.407, 0.894, 7.064], [7.901, 6.353, 7.795], [6.636, 4.431, 6.02], [4.395, 2.889, 5.224], [2.503, 4.354, 3.757], [2.123, 1.407, 3.671], [5.223, 6.159, 7.756], [7.738, 4.226, 9.343], [0.955, 9.448, 3.428], [3.747, 7.253, 9.481]], "Si": [[4.957, 6.176, 9.378], [7.493, 2.901, 10.218], [7.757, 10.365, 3.479], [0.741, 9.503, 10.397]], "Sr": [[8.949, 3.583, 7.208], [10.547, 0.439, 2.302], [5.9, 0.848, 1.051], [0.127, 4.418, 4.161], [5.062, 8.8, 0.109], [3.708, 9.943, 7.546]]}}, "structure_relaxed_by_dft": {"cubic_cell_side_angstrom": 10.892, "positions_angstrom": {"Hf": [[10.34, 7.816, 3.152], [1.653, 8.378, 5.148], [2.806, 10.325, 3.235], [9.602, 7.159, 7.106], [3.162, 6.125, 3.056], [3.018, 4.078, 0.321], [5.681, 1.222, 5.121], [3.687, 2.834, 3.266], [6.503, 7.756, 7.057], [4.663, 4.684, 6.185], [1.308, 1.182, 5.686], [7.87, 5.383, 4.668], [4.563, 1.825, 8.572], [9.45, 10.404, 6.081], [2.581, 0.695, 0.069], [6.091, 5.425, 1.275], [0.769, 6.272, 0.198], [8.293, 6.139, 9.918], [2.11, 6.613, 8.225], [10.477, 3.251, 0.148], [8.035, 9.652, 9.231], [7.818, 2.872, 2.795], [5.42, 8.009, 4.086], [10.602, 0.85, 9.005], [1.968, 3.429, 7.896]], "O": [[7.037, 7.198, 5.03], [4.138, 0.182, 9.779], [8.621, 3.377, 4.525], [10.059, 5.179, 10.419], [7.897, 6.083, 0.941], [6.228, 6.722, 10.162], [2.305, 10.26, 5.414], [7.141, 10.018, 10.874], [8.804, 0.337, 8.0], [9.335, 6.192, 3.465], [9.528, 5.551, 5.932], [1.163, 7.955, 9.912], [2.552, 5.18, 6.892], [3.77, 10.546, 1.498], [3.352, 8.323, 3.71], [4.74, 4.851, 10.348], [5.135, 6.974, 2.194], [10.651, 7.559, 1.271], [8.881, 2.063, 10.207], [9.061, 9.42, 3.502], [2.381, 8.043, 6.926], [4.464, 0.104, 4.213], [1.982, 5.01, 9.579], [6.996, 3.288, 0.822], [2.855, 2.536, 9.767], [9.044, 7.893, 9.31], [2.634, 1.543, 7.333], [0.107, 2.848, 8.797], [1.493, 10.545, 9.338], [6.43, 9.46, 3.036], [1.094, 4.245, 1.049], [7.537, 0.1, 4.995], [2.564, 6.244, 1.126], [4.276, 4.45, 2.034], [10.093, 10.06, 10.182], [4.477, 6.109, 4.686], [0.802, 3.073, 6.199], [0.591, 1.508, 0.116], [1.379, 9.991, 0.877], [0.169, 6.359, 8.074], [3.327, 2.232, 1.297], [4.207, 3.631, 7.872], [6.253, 2.003, 9.632], [5.846, 2.196, 3.231], [10.384, 0.754, 4.796], [8.293, 8.862, 6.933], [9.67, 2.931, 1.942], [7.993, 0.742, 2.509], [0.197, 0.175, 7.135], [5.13, 8.699, 5.929], [1.206, 6.765, 3.876], [6.906, 4.728, 3.007], [6.192, 8.993, 8.564], [10.55, 8.526, 5.724], [5.392, 0.884, 7.042], [7.87, 6.33, 7.764], [6.612, 4.406, 6.011], [4.358, 2.866, 5.213], [2.496, 4.338, 3.755], [2.095, 1.401, 3.644], [5.213, 6.133, 7.717], [7.712, 4.222, 9.302], [0.929, 9.407, 3.417], [3.734, 7.216, 9.448]], "Si": [[4.949, 6.143, 9.336], [7.47, 2.898, 10.183], [7.719, 10.329, 3.459], [0.738, 9.458, 10.369]], "Sr": [[8.951, 3.56, 7.165], [10.496, 0.439, 2.282], [5.878, 0.849, 1.046], [0.118, 4.364, 4.111], [5.043, 8.767, 0.122], [3.691, 9.903, 7.531]]}}, "run_times": ["melt and quench on the learned potential PET-MAD-S 1.6 (with VASP's single points, to correct its pressure), 6 runs (99 to 102 atoms): 7,387 to 12,648 s each on 4 vCPUs (AMD EPYC).", "r²SCAN+rVV10 relaxation in VASP, 6 runs (99 to 102 atoms): 317 to 5,409 s each on 16 vCPUs (AMD EPYC, Intel Xeon).", "r²SCAN response to a field in VASP, 4 runs (99 to 100 atoms): 1,386 to 3,095 s each on 16 vCPUs (AMD EPYC).", "r²SCAN+rVV10 force constants in VASP, 4 runs (99 to 100 atoms): 817 to 1,408 s each on 16 vCPUs (AMD EPYC).", "r²SCAN+rVV10 elastic constants in VASP, 6 runs (99 to 102 atoms): 1,274 to 2,106 s each on 16 vCPUs (AMD EPYC).", "HSE06 levels in VASP, 4 runs (99 to 100 atoms): 171 to 357 s each on 16 vCPUs (AMD EPYC, Intel Xeon).", "r²SCAN optical spectrum in VASP, 4 runs (99 to 100 atoms): 604 to 1,406 s each on 16 vCPUs (AMD EPYC, Intel Xeon)."]}